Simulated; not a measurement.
{"material": "amorphous Ti₀.₈Y₀.₂O₁.₉ on monolayer WSe₂", "family": "amorphous insulators on monolayer channels", "design": {"channel": "WSe2", "host": "Ti", "guest": "Y", "share": 0.2, "nitrogen": 0}, "what": "one cell of amorphous Ti₀.₈Y₀.₂O₁.₉", "formula": "Ti32Y8O76", "method": "Quenched from the melt with the learned potential PET-MAD, which also gave the vibrations, and relaxed with its cell in r²SCAN (our DFT code). The gap with vibrations is from one snapshot, so its difference from the gap at rest is noisy. A gap is at Γ. It passes over one filled level for every 20 anions, and up to as many empty ones that are spread over fewer than ten atoms. The number of empty levels that are passed over is 2 in r²SCAN, 2 in HSE06, and in dielectric-dependent PBE0 2 at rest and 1 in the snapshot. So those four gaps may not all end on the same level. With 1 empty level passed over in each, and the same filled ones, the gaps would be 3.33, 4.56, 5.10 and 4.77 eV. Our DFT code is version 0.2.0, and VASP is version 6.6.1, in our patched build r10. PET-MAD gives forces in two ways, as the gradient of its energy and by a quicker direct prediction, which needn't agree with it. This cell was quenched with the gradient, and the glasses in the method's own check against measurements with the direct forces. The optical permittivity is from r²SCAN in VASP.", "check_against_measurements": {"summary": "This method failed its check, against 20 barriers for holes by photoemission on MoS₂ and WS₂ of one or more layers. A change of insulator was 1.31 eV off (root mean square), where 0.5 was allowed and predicting no change gives 1.28. The values were 1.0 eV off, and the worst, one each of TiO₂ and ZnO, 2.5 eV. Three changes of channel on silica were 0.95 eV off, against 0.57. Six conduction edges by internal photoemission were from 0.4 eV too low to 1.4 eV too high. These figures are from before hydrogen was tethered to the anions in the melt. The channel's gap, which the barrier for electrons subtracts, is unchecked, as are the density, the permittivity and the bonds.", "properties": {}}, "caveats": ["By our own rule, a cell is partly crystallised if its cations' strongest Bragg peak is over half a perfect crystal's. Glassy ones have 0.15 to 0.4 of it, and some lie between.", "The hybrid's gaps of these glasses can miss those of real films by about 2 eV either way. Silica's is 9.9 eV against a measured 8.9 (Afanas'ev and Stesmans, 2000)."], "quench_ps": 13.8, "partly_crystallised": false, "density_g_cm3": 3.588, "optical_permittivity_zz": 4.413, "gap_ev": {"r2scan": 3.48, "hse06": 4.689, "dielectric_dependent_pbe0": 5.231, "dielectric_dependent_pbe0_with_vibrations": 4.77}, "cations": {"Ti": {"anions_around": 5.0, "median_bond_angstrom": 1.901}, "Y": {"anions_around": 6.625, "median_bond_angstrom": 2.301}}, "largest_force_left_ev_angstrom": 0.051, "structure_from_learned_potential": {"lattice_angstrom": [[11.698, 0.0, 0.0], [0.0, 11.698, 0.0], [0.0, 0.0, 11.698]], "sites_fractional": [["O", 0.9637, 0.0977, 0.3341], ["Y", 0.2509, 0.8966, 0.0744], ["O", 0.7232, 0.1114, 0.3316], ["Ti", 0.0468, 0.6993, 0.7213], ["Ti", 0.2639, 0.6385, 0.2491], ["O", 0.2444, 0.1076, 0.4091], ["O", 0.0382, 0.7421, 0.8729], ["Ti", 0.4164, 0.3759, 0.9595], ["Ti", 0.4064, 0.1878, 0.4065], ["O", 0.3052, 0.2869, 0.5049], ["O", 0.7565, 0.21, 0.8868], ["O", 0.0902, 0.9891, 0.1651], ["O", 0.4405, 0.4342, 0.63], ["O", 0.4956, 0.407, 0.0981], ["Ti", 0.5378, 0.0183, 0.0215], ["O", 0.0506, 0.5322, 0.7705], ["O", 0.4861, 0.8821, 0.7592], ["Ti", 0.7606, 0.8161, 0.0062], ["O", 0.0976, 0.2886, 0.2121], ["O", 0.6176, 0.3146, 0.2507], ["O", 0.595, 0.1549, 0.0985], ["Y", 0.208, 0.3853, 0.3557], ["O", 0.749, 0.716, 0.8947], ["Ti", 0.5985, 0.7971, 0.8024], ["O", 0.6046, 0.6874, 0.3176], ["O", 0.8495, 0.2781, 0.1866], ["Ti", 0.3435, 0.2913, 0.6713], ["Ti", 0.5414, 0.4361, 0.4989], ["O", 0.3031, 0.5632, 0.7622], ["Ti", 0.7442, 0.7441, 0.3037], ["O", 0.0781, 0.0433, 0.5393], ["Ti", 0.9806, 0.0179, 0.0643], ["Ti", 0.945, 0.789, 0.4799], ["O", 0.8683, 0.1347, 0.5952], ["O", 0.5598, 0.3751, 0.8781], ["Ti", 0.9481, 0.0173, 0.6274], ["O", 0.3572, 0.7728, 0.9847], ["O", 0.349, 0.5151, 0.9659], ["O", 0.6881, 0.7942, 0.6692], ["O", 0.9354, 0.0398, 0.7903], ["Y", 0.6766, 0.5315, 0.9116], ["O", 0.928, 0.6958, 0.6198], ["Y", 0.1259, 0.9659, 0.3476], ["O", 0.0805, 0.2724, 0.4462], ["Ti", 0.8408, 0.9988, 0.3039], ["O", 0.3431, 0.7307, 0.3733], ["Ti", 0.9793, 0.2578, 0.3234], ["Ti", 0.4467, 0.9739, 0.2935], ["O", 0.332, 0.3387, 0.8245], ["O", 0.1679, 0.6769, 0.6341], ["O", 0.0384, 0.8695, 0.701], ["O", 0.5408, 0.645, 0.7965], ["Ti", 0.4195, 0.6437, 0.0247], ["Ti", 0.7059, 0.2031, 0.2039], ["O", 0.4034, 0.6219, 0.1802], ["O", 0.9715, 0.1558, 0.9974], ["O", 0.6302, 0.8912, 0.9529], ["O", 0.8383, 0.018, 0.1534], ["O", 0.6818, 0.2821, 0.6822], ["Ti", 0.9003, 0.1823, 0.8582], ["O", 0.53, 0.2763, 0.4682], ["O", 0.5408, 0.826, 0.4816], ["O", 0.566, 0.6024, 0.5655], ["O", 0.9777, 0.4789, 0.0838], ["O", 0.7748, 0.7556, 0.1512], ["O", 0.2057, 0.4929, 0.1898], ["O", 0.1853, 0.3657, 0.6797], ["O", 0.5314, 0.9393, 0.1669], ["O", 0.7729, 0.519, 0.2847], ["Ti", 0.8477, 0.4449, 0.4186], ["Ti", 0.1127, 0.406, 0.098], ["Ti", 0.431, 0.5865, 0.6861], ["O", 0.1904, 0.7432, 0.1787], ["O", 0.4371, 0.1255, 0.2533], ["O", 0.7207, 0.8883, 0.3647], ["O", 0.4707, 0.207, 0.7132], ["O", 0.7379, 0.4643, 0.0716], ["O", 0.1109, 0.9616, 0.9506], ["Ti", 0.012, 0.893, 0.8561], ["Ti", 0.9347, 0.4432, 0.7157], ["Ti", 0.6142, 0.2399, 0.8071], ["Y", 0.5891, 0.5226, 0.208], ["O", 0.3717, 0.6796, 0.5728], ["O", 0.6989, 0.4481, 0.4968], ["O", 0.1984, 0.5709, 0.4021], ["O", 0.5744, 0.6285, 0.0356], ["O", 0.8284, 0.686, 0.4323], ["O", 0.9383, 0.8701, 0.3371], ["O", 0.5605, 0.0966, 0.8766], ["O", 0.3894, 0.0073, 0.9818], ["O", 0.264, 0.1433, 0.6694], ["O", 0.4578, 0.0456, 0.4402], ["O", 0.1086, 0.7997, 0.455], ["Ti", 0.4602, 0.2665, 0.1682], ["Ti", 0.6776, 0.8933, 0.5357], ["Ti", 0.4859, 0.6887, 0.445], ["Y", 0.7531, 0.6108, 0.6089], ["O", 0.8589, 0.9057, 0.5456], ["O", 0.9681, 0.4314, 0.3162], ["O", 0.8018, 0.5103, 0.7636], ["O", 0.4814, 0.5134, 0.3827], ["O", 0.151, 0.3901, 0.9512], ["O", 0.3673, 0.3135, 0.2881], ["O", 0.9537, 0.303, 0.776], ["Ti", 0.2264, 0.6926, 0.4927], ["Ti", 0.2015, 0.4462, 0.8069], ["O", 0.3709, 0.2485, 0.0418], ["O", 0.911, 0.4756, 0.5624], ["Ti", 0.1774, 0.1679, 0.5327], ["Y", 0.7067, 0.1997, 0.5188], ["Ti", 0.8539, 0.4387, 0.1671], ["Y", 0.4047, 0.0481, 0.7899], ["O", 0.8425, 0.2912, 0.4156], ["O", 0.3032, 0.9366, 0.2572], ["O", 0.8937, 0.9017, 0.974], ["O", 0.6506, 0.0271, 0.5801]]}, "structure_after_r2scan": {"lattice_angstrom": [[11.515, 0.039, -0.044], [0.039, 11.827, 0.149], [-0.044, 0.149, 11.755]], "sites_fractional": [["O", 0.9676, 0.0953, 0.3333], ["Y", 0.2569, 0.8967, 0.0793], ["O", 0.723, 0.1124, 0.3293], ["Ti", 0.0436, 0.6992, 0.723], ["Ti", 0.2604, 0.6377, 0.2502], ["O", 0.2525, 0.1017, 0.4141], ["O", 0.0302, 0.7372, 0.8757], ["Ti", 0.4194, 0.3788, 0.9585], ["Ti", 0.4066, 0.1915, 0.4044], ["O", 0.3025, 0.2844, 0.5059], ["O", 0.7607, 0.2091, 0.891], ["O", 0.0952, 0.9885, 0.1658], ["O", 0.4391, 0.4358, 0.6285], ["O", 0.4952, 0.4098, 0.0975], ["Ti", 0.5421, 0.0215, 0.0218], ["O", 0.0497, 0.5329, 0.7722], ["O", 0.4872, 0.8845, 0.7596], ["Ti", 0.7589, 0.814, 0.0048], ["O", 0.0982, 0.2888, 0.2134], ["O", 0.6133, 0.3132, 0.2518], ["O", 0.5942, 0.1596, 0.0972], ["Y", 0.2007, 0.3883, 0.3599], ["O", 0.7469, 0.7175, 0.8926], ["Ti", 0.6001, 0.7944, 0.7993], ["O", 0.6032, 0.6903, 0.3155], ["O", 0.8508, 0.2803, 0.1875], ["Ti", 0.3383, 0.2941, 0.6721], ["Ti", 0.5401, 0.4377, 0.4982], ["O", 0.3038, 0.5645, 0.7604], ["Ti", 0.7421, 0.7539, 0.3032], ["O", 0.0821, 0.0364, 0.5411], ["Ti", 0.9839, 0.014, 0.063], ["Ti", 0.9435, 0.789, 0.478], ["O", 0.8695, 0.1308, 0.5893], ["O", 0.5647, 0.3768, 0.877], ["Ti", 0.9484, 0.0137, 0.6275], ["O", 0.3517, 0.7726, 0.9827], ["O", 0.3451, 0.5155, 0.9627], ["O", 0.6865, 0.7902, 0.6644], ["O", 0.9369, 0.0382, 0.7888], ["Y", 0.6775, 0.5333, 0.911], ["O", 0.925, 0.697, 0.6191], ["Y", 0.1309, 0.9653, 0.3483], ["O", 0.0805, 0.2634, 0.4463], ["Ti", 0.8408, 0.0013, 0.302], ["O", 0.3382, 0.7262, 0.371], ["Ti", 0.9787, 0.2536, 0.3221], ["Ti", 0.4546, 0.9803, 0.2952], ["O", 0.3329, 0.3405, 0.8256], ["O", 0.1657, 0.6797, 0.6353], ["O", 0.0362, 0.8664, 0.7047], ["O", 0.5429, 0.6445, 0.7913], ["Ti", 0.4133, 0.6426, 0.0234], ["Ti", 0.7043, 0.2065, 0.2024], ["O", 0.401, 0.6217, 0.1788], ["O", 0.9791, 0.1508, 0.9946], ["O", 0.6295, 0.8914, 0.9537], ["O", 0.8408, 0.0198, 0.1522], ["O", 0.6873, 0.2729, 0.6815], ["Ti", 0.9043, 0.1786, 0.8567], ["O", 0.5284, 0.2814, 0.4687], ["O", 0.5355, 0.8284, 0.4754], ["O", 0.5656, 0.6032, 0.5612], ["O", 0.9793, 0.4821, 0.0883], ["O", 0.773, 0.7561, 0.1511], ["O", 0.204, 0.4938, 0.193], ["O", 0.1868, 0.3726, 0.6806], ["O", 0.538, 0.946, 0.1686], ["O", 0.7719, 0.5104, 0.2884], ["Ti", 0.8496, 0.4387, 0.4219], ["Ti", 0.1147, 0.4068, 0.0997], ["Ti", 0.4321, 0.5864, 0.683], ["O", 0.1867, 0.7444, 0.18], ["O", 0.4316, 0.1286, 0.2508], ["O", 0.715, 0.8936, 0.3627], ["O", 0.4705, 0.2107, 0.7172], ["O", 0.7363, 0.4681, 0.0746], ["O", 0.1128, 0.9517, 0.9531], ["Ti", 0.0105, 0.8873, 0.8594], ["Ti", 0.9362, 0.4416, 0.718], ["Ti", 0.6165, 0.2407, 0.8074], ["Y", 0.5876, 0.5268, 0.2072], ["O", 0.3707, 0.6809, 0.5704], ["O", 0.6995, 0.4481, 0.4996], ["O", 0.1923, 0.5701, 0.4045], ["O", 0.5708, 0.6293, 0.0317], ["O", 0.8256, 0.6888, 0.43], ["O", 0.9344, 0.8695, 0.3347], ["O", 0.5656, 0.0972, 0.877], ["O", 0.3918, 0.0084, 0.9815], ["O", 0.2622, 0.1456, 0.6738], ["O", 0.4765, 0.0559, 0.436], ["O", 0.1077, 0.7997, 0.4519], ["Ti", 0.4571, 0.2703, 0.1692], ["Ti", 0.6749, 0.8921, 0.5342], ["Ti", 0.4849, 0.6901, 0.4414], ["Y", 0.7535, 0.608, 0.6056], ["O", 0.8586, 0.9054, 0.5423], ["O", 0.9734, 0.4273, 0.3217], ["O", 0.8002, 0.5081, 0.7624], ["O", 0.4789, 0.5162, 0.381], ["O", 0.1492, 0.3914, 0.9527], ["O", 0.363, 0.3148, 0.2892], ["O", 0.9583, 0.301, 0.777], ["Ti", 0.2232, 0.6895, 0.4926], ["Ti", 0.204, 0.4486, 0.8104], ["O", 0.3695, 0.2538, 0.0411], ["O", 0.9141, 0.4743, 0.5643], ["Ti", 0.1797, 0.1615, 0.5327], ["Y", 0.7013, 0.1937, 0.5172], ["Ti", 0.854, 0.4395, 0.1707], ["Y", 0.4057, 0.0495, 0.7906], ["O", 0.8403, 0.2877, 0.4152], ["O", 0.3101, 0.9346, 0.2635], ["O", 0.8911, 0.9024, 0.9749], ["O", 0.6516, 0.0221, 0.5844]]}, "run_times": ["r²SCAN and HSE06 on the channel in our DFT code, 2 runs (3 to 12 atoms): 24 to 45 s each on 16 vCPUs (AMD EPYC, Intel Xeon).", "melt and quench of the film with PET-MAD, 16 runs (128 atoms): 1,199 to 2,497 s each on 4 vCPUs (AMD EPYC, Intel Xeon).", "relaxation of the sheet on the film with PET-MAD and D3, 16 runs (164 atoms): 363 to 885 s each on 4 vCPUs (AMD EPYC, Intel Xeon).", "r²SCAN+rVV10 relaxation of the stack in our DFT code, 16 runs (164 atoms): 93 to 292 s each on 16 vCPUs (AMD EPYC, Intel Xeon).", "melt, quench and vibrations of the glass with PET-MAD, on its energy's gradient, 6 runs (116 atoms): 3,520 to 4,761 s each on 4 vCPUs (AMD EPYC).", "r²SCAN relaxation of the glass in our DFT code, 6 runs (116 atoms): 169 to 1,050 s each on 16 vCPUs (AMD EPYC, Intel Xeon).", "levels of the glass in our DFT code, once with HSE06 and twice with dielectric-dependent PBE0, 6 runs (116 atoms): 367 to 795 s each on 16 vCPUs (AMD EPYC, Intel Xeon)."]}